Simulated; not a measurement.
{"formula": "LuNi2B2C", "space_group": "I4/mmm", "property": "relaxed structure and ground state", "method": {"name": "r²SCAN0", "program": "dft", "in_general": "The crystal is relaxed with density functional theory in a plane-wave PAW code, using r²SCAN0, a hybrid of r²SCAN with a quarter of exact exchange, with spin. DFT starts from a learned potential's guess (PET-MAD or PET-OMat) where that lies near the starting structure, and from the starting structure too where the guess goes far. A few collinear magnetic orders are tried wherever a moment survives, and the relaxation keeps the starting symmetry unless such an order lowers it. All this is at 0 K, for perfectly ordered crystals, without zero-point energy, spin–orbit coupling, a Hubbard U or long-range dispersion forces. Here r²SCAN relaxes each crystal first and searches its magnetic orders. r²SCAN0 then relaxes it again on a coarser k-mesh, and its energy is corrected to the usual mesh by the change that r²SCAN shows between the two. In HSE06, where we tested it, that leaves an error of about 2 meV per atom in an insulator, and up to 20 in a metal. Where both functionals give a crystal no moments and a gap of over 0.15 eV, and r²SCAN shows that the coarser mesh displaces its structure, that is corrected in the same way.", "caveats": ["Elemental Ni's magnetic order and energy are in doubt, since its d orbitals have several states. In our tests in HSE06, a ferromagnet of lower symmetry lay 0.05 eV per atom below the cubic one that was compared."]}, "notes": ["r²SCAN0 began from r²SCAN's result, and ran on a coarser k-mesh. Its energy is corrected to the usual mesh by the change that r²SCAN shows between the two, which in a metal leaves it uncertain by 5 to 20 meV per atom.", "Elemental Ni's magnetic order and energy are in doubt, since its d orbitals have several states. In our tests in HSE06, a ferromagnet of lower symmetry lay 0.05 eV per atom below the cubic one that was compared."], "values": {"volume_Å3_per_atom": 10.27, "density_g_per_cm3": 8.79, "formation_energy_eV_per_atom": -0.45, "band_gap_eV": 0.0, "magnetic_order": "ferromagnetic", "net_spin_moment_μB_per_formula_unit": 0.47, "largest_atomic_spin_moment_μB": 0.23}, "structure": {"cell": {"a": 3.452, "c": 10.338}, "sites": [["Lu", "2a", 0, 0, 0], ["Ni", "4d", 0, 0.5, 0.25], ["B", "4e", 0, 0, 0.3567], ["C", "2b", 0, 0, 0.5]], "relaxed_in": "r²SCAN0", "starting_structure": "a calculated one from the Materials Project", "before_relaxation": {"space_group": "I4/mmm", "cell": {"a": 3.466, "c": 10.546}, "sites": [["Lu", "2a", 0, 0, 0], ["Ni", "4d", 0, 0.5, 0.25], ["B", "4e", 0, 0, 0.359], ["C", "2b", 0, 0, 0.5]]}}, "notes_on_the_results": {"notes": ["Relaxed LuNi₂B₂C: space group I4/mmm, 6 atoms in the primitive cell, 10.27 Å³ per atom, 8.79 g/cm³", "Neighbours: Lu has 4 C at 2.44 Å, 8 B at 2.86 Å, 8 Ni at 3.11 Å and 4 Lu at 3.45 Å. Ni has 4 B at 2.05 Å, 4 Ni at 2.44 Å and 4 Lu at 3.11 Å [NiB₄ tetrahedron, angles 107 to 115°]. B has 1 C at 1.48 Å and 4 Ni at 2.05 Å. C has 2 B at 1.48 Å (180° apart) and 4 Lu at 2.44 Å.", "Formation energy: −0.450 eV per atom, from hcp Lu (space group P6_3/mmc, ferromagnetic in the lowest state that our search found in r²SCAN0, unlike the real metal), fcc Ni (space group Fm-3m, antiferromagnetic in the lowest state that our search found in r²SCAN0, unlike the real metal), α-rhombohedral B (space group R-3m) and graphite (space group P6_3/mmc).", "Magnetism: ferromagnetic, with a net moment of 0.47 μB per formula unit (μ₀M = 0.088 T). The moments within atomic spheres, whose radii are about 0.4 of each atom's shortest bond and so grow with it, are Ni 0.23 μB. r²SCAN gives smaller moments or none. These came from a start with parallel high spins in r²SCAN0, which ended 9 meV per atom below its run from r²SCAN's state, before any atom moved. Opposed spins of that size weren't tried, so they may lie lower.", "r²SCAN had relaxed the crystal to 10.40 Å³ per atom.", "Band gap (r²SCAN0): none, so it is a metal."]}, "run_times": {"this_calculation": ["r²SCAN single point, 17 runs: from 4 s (6 atoms, 243 k-points) to 58 s (6 atoms, 512 k-points, spin-polarised, light settings) on 4 vCPUs, summing to 8.3 min.", "r²SCAN relaxation (6 atoms, 800 k-points, 5 steps): 32 s on 4 vCPUs (AMD EPYC).", "r²SCAN relaxation (6 atoms, 1,600 k-points, 5 steps): 10 s on 16 vCPUs (AMD EPYC).", "r²SCAN0 single point, 3 runs (6 atoms, 243 k-points): from 25 s to 2.6 min (spin-polarised) on 16 vCPUs, summing to 5.2 min.", "r²SCAN0 relaxation, 2 runs (6 atoms, 243 k-points): 2.2 min (8 steps) and 8.8 min (spin-polarised, 6 steps) on 16 vCPUs.", "Together these used 5.0 vCPU-hours."]}}